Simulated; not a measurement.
{"formula": "LiV4Ru5", "space_group": "P4/mmm", "property": "Bader charges", "method": {"name": "r²SCAN, with Bader's analysis of the density", "program": "our DFT code", "known_error": "In our tests on over 100 crystals, our DFT code's and VASP's mean charges of an element differed by 0.01 e in the median, and by about 0.3 e at most, in perchlorates, where our DFT code's match a calculation with all the electrons."}, "notes": ["A Bader charge is not an oxidation state: in a salt it's usually smaller, and in an alloy it also counts how the atoms share the space.", "Our own script averages the atoms' charges, and gives any maximum of the density on a bond between two like atoms of a non-metal or metalloid to those atoms.", "Electrons between the atoms, as in an electride, count as an atom's unless the density has a maximum there."], "caution": "The crystal's structure or ground state is in some doubt; see the notes after the results.", "structure": {"cell": {"a": 2.979, "c": 14.806}, "sites": [["Li", "1a", 0, 0, 0], ["V", "2g", 0, 0, 0.1879], ["V", "2g", 0, 0, 0.3967], ["Ru", "1d", 0.5, 0.5, 0.5], ["Ru", "2h", 0.5, 0.5, 0.1013], ["Ru", "2h", 0.5, 0.5, 0.2988]], "relaxed_in": "r²SCAN", "starting_structure": "a calculated one from the Alexandria database"}, "values": {"mean_charges_e": {"Li": 0.82, "V": 1.13, "Ru": -1.07}, "mean_basin_volumes_Å3": {"Li": 2.8, "V": 9.2, "Ru": 18.4}}, "ground_state": {"method": "r²SCAN", "program": "our DFT code", "energy_above_hull_meV_per_atom": 37, "magnetic_order": "ferromagnetic", "kind_of_order_is_decided_in_this_method": false}, "notes_on_the_results": {"notes": ["The remaining notes are on the crystal's structure and ground state.", "The magnetic order is undecided, since the lowest states are too close to rank with confidence. DFT often gives a metal weak moments that the real one lacks, so this one's may not be real."]}, "run_times": {"this_property": ["Our DFT code, r²SCAN single point with Bader charges (10 atoms, 676 k-points, spin-polarised): 3.9 min on 4 vCPUs (Intel Xeon)."]}}